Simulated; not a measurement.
{"subject": "Segregation of Sb in place of Si to the coincidence interface of tetragonal MoSi2(110) with TiN(001)", "series": ["Guests in place of Si at the coincidence interface of tetragonal MoSi2(110) with TiN(001), in which the guest changes", "Sb in place of Si at the interfaces of MoSi2 (C11b), in which the other material or the faces that meet changes"], "method": "Plane-wave PAW r²SCAN, at a cutoff of 510 eV, with no spin–orbit coupling, zero-point energy or entropy. The periodic cell has 204 sites and one guest for every 1.06 nm² of the interface, 9.0 Å from its images. Its size is fixed, and its second interface, whose atoms are held, is 13.7 Å away across the MoSi2. The learned potential PET-MAD proposed forms at the interface from 59 starts. r²SCAN relaxed 7 of those forms, mostly the likeliest to be lowest. The perfect crystal, in a cell of 81 sites, was searched likewise. Throughout, the perfect crystal included, the guest replaces one Si atom. It may prefer another sort of site, which isn't compared here. A guest beside a vacancy wasn't tried, and a large one may lie lower there. Nor was it tried on the sites of the TiN or inside that, where it may lie lower. Relaxations ran to 0.015 eV/Å, looser than the program's default, on 4 k-points with a Gaussian smearing of 0.25 eV. Each energy is a single point on 22 k-points, at a smearing of 0.15 eV, with a search for lower electronic states, extrapolated to no smearing. In those the program solves a few k-points and interpolates to the rest, which isn't its default, and the search's trials take a coarser mesh. The other cells' meshes are about as dense. The other methods are such single points on r²SCAN's lowest structures, scaled to their own volume of MoSi2: PBEsol (480 eV, lengths × 0.9978) and RPBE (480 eV, lengths × 1.0101). Neighbours are an element's atoms up to 1.25 times as far as its nearest. A segregation energy is a form's energy less that of the guest's lowest form in the perfect crystal, so a negative one means that the interface binds it. The perfect crystal's lowest form was also relaxed in r²SCAN in a cell of 432 sites. That changes its lowest energy by -0.06 eV in r²SCAN, -0.06 eV in PBEsol and -0.06 eV in RPBE, and the segregation energies count from there. Whether the guest would dissolve or precipitate isn't tested.", "known_errors": "In our tests on 6 cases at interfaces, twice the area moved the lowest segregation energy by 0.04 eV on average (8% of the mean size, and at most 0.11 eV), and the change in the work of separation by 0.07 eV on average (8% of the mean size, and at most 0.18 eV). Harder searches on other potentials found a form over 0.05 eV lower, in the bulk or at the interface, in none of 20 random cases, and on the faces in 4 of 20. None of those tests had a compound wire or SiO2. In MoSi2 and WSi2 a defect's energy can converge slowly with the cell's size. So a weak binding's sign may differ at a lower coverage. ", "lab_check": "Too few measurements could be compared to pass or fail our segregation energies at interfaces. Against the only one, a loosely measured enthalpy at Al's interface with Al₂O₃, r²SCAN bound the guest too weakly, by 57% of the measured size.", "clean_interface": {"method": "r²SCAN", "surface_cells_of_wire_and_partner": [6, 12], "angle_between_their_shortest_lattice_vectors_deg": 1.7, "wire_strain_percent": 0, "partner_principal_strains_percent": [2.7, -3.8], "wire_thickness_A": 13.7, "partner_thickness_A": 9.2, "wire_atoms_in_a_full_layer": 18, "wire_atoms_added_at_the_interface": 0, "wires_outer_layers": [{"atoms": 18, "spacing_from_the_partners_first_layer_A": 2.57}], "pairs_across_the_interface": {"Mo-N": {"shortest_A": 2.45, "within_2.7_A": {"pairs_per_nm2": 3.8, "mean_A": 2.54}}, "Mo-Ti": {"shortest_A": 2.78, "within_3.77_A": {"pairs_per_nm2": 16.9, "mean_A": 3.21}}, "Si-N": {"shortest_A": 2.71}, "Si-Ti": {"shortest_A": 2.65, "within_3.25_A": {"pairs_per_nm2": 18.8, "mean_A": 2.9}}}, "work_of_separation_J_m2": 1.18, "work_of_parting_one_layer_within_the_wire_J_m2": 3.23, "found_by": "learned potentials' searches over translations and the number of the wire's formula units, with the lowest forms relaxed in r²SCAN. The orientation and termination were chosen, and the interface was kept sharp."}, "in_the_perfect_crystal": [{"form": "in place of Si", "r²SCAN": {"site_without_the_guest": {"neighbours": "9 Si at a mean 2.88 Å and 5 Mo at a mean 2.60 Å", "Voronoi_volume_A3": 13.4}, "guest_to_neighbours_A": {"Mo": [2.65, 2.67, 2.67, 2.67, 2.67], "Si": [2.69, 2.72, 2.72, 2.72, 2.72, 3.22, 3.22, 3.22, 3.22]}, "guest_Voronoi_volume_A3": 14.5, "largest_move_of_the_host_A": 0.11, "guest_Bader_charge_e": -0.04}}], "at_the_interface": [{"form": "in place of Si, 1.2 Å from the plane (the roomiest site)", "such_places_per_nm2": 1.88, "r²SCAN": {"site_without_the_guest": {"neighbours": "5 Si at a mean 2.73 Å, 4 Mo at a mean 2.64 Å, 2 Ti at a mean 2.93 Å and 3 N at a mean 3.30 Å", "Voronoi_volume_A3": 14.2}, "guest_to_neighbours_A": {"Mo": [2.68, 2.72, 2.74, 2.83], "Si": [2.7, 2.74, 2.77, 2.85, 3.35], "Ti": [2.72, 3.15], "N": [2.82, 3.2, 3.49]}, "guest_Voronoi_volume_A3": 15.7, "largest_move_of_the_host_A": 0.23, "guest_Bader_charge_e": -0.19, "segregation_energy_eV": -1.06}}, {"form": "in place of Si, 1.2 Å from the plane", "such_places_per_nm2": 1.88, "r²SCAN": {"site_without_the_guest": {"neighbours": "4 Si at a mean 2.59 Å, 4 Mo at a mean 2.66 Å, 1 N at a mean 2.71 Å and 3 Ti at a mean 3.23 Å", "Voronoi_volume_A3": 14.2}, "guest_to_neighbours_A": {"N": [2.61], "Si": [2.71, 2.73, 2.73, 2.88, 3.33, 3.38], "Mo": [2.72, 2.73, 2.74, 2.82], "Ti": [2.82, 3.2, 3.43]}, "guest_Voronoi_volume_A3": 15.6, "largest_move_of_the_host_A": 0.16, "guest_Bader_charge_e": -0.05, "segregation_energy_eV": -1.04}}, {"form": "in place of Si, 1.3 Å from the plane", "such_places_per_nm2": 1.88, "r²SCAN": {"site_without_the_guest": {"neighbours": "6 Si at a mean 2.78 Å, 4 Mo at a mean 2.59 Å, 2 Ti at a mean 3.02 Å and 2 N at a mean 3.12 Å", "Voronoi_volume_A3": 14.0}, "guest_to_neighbours_A": {"Si": [2.68, 2.7, 2.79, 2.83, 3.29], "Mo": [2.68, 2.71, 2.74, 2.77], "N": [2.8, 3.25], "Ti": [2.83, 2.88]}, "guest_Voronoi_volume_A3": 15.4, "largest_move_of_the_host_A": 0.28, "guest_Bader_charge_e": -0.22, "segregation_energy_eV": -0.82}}, {"form": "in place of Si, 1.3 Å from the plane", "such_places_per_nm2": 1.88, "r²SCAN": {"site_without_the_guest": {"neighbours": "4 Si at a mean 2.62 Å, 4 Mo at a mean 2.61 Å, 2 Ti at a mean 2.79 Å and 2 N at a mean 3.02 Å", "Voronoi_volume_A3": 13.6}, "guest_off_that_site_A": 0.32, "guest_to_neighbours_A": {"Si": [2.66, 2.68, 2.77, 2.86], "Mo": [2.69, 2.75, 2.77, 2.81], "Ti": [2.79, 2.94], "N": [2.93, 2.94]}, "guest_Voronoi_volume_A3": 15.5, "largest_move_of_the_host_A": 0.4, "guest_Bader_charge_e": -0.19, "segregation_energy_eV": -0.78}}, {"form": "in place of Si, 1.3 Å from the plane", "such_places_per_nm2": 1.88, "r²SCAN": {"site_without_the_guest": {"neighbours": "4 Mo at a mean 2.58 Å, 6 Si at a mean 2.80 Å, 1 N at a mean 2.74 Å and 3 Ti at a mean 3.19 Å", "Voronoi_volume_A3": 13.9}, "guest_to_neighbours_A": {"N": [2.57], "Mo": [2.64, 2.66, 2.74, 2.83], "Si": [2.7, 2.72, 2.81, 2.82, 3.28, 3.35], "Ti": [2.92, 3.18, 3.44, 3.44]}, "guest_Voronoi_volume_A3": 15.5, "largest_move_of_the_host_A": 0.32, "guest_Bader_charge_e": -0.02, "segregation_energy_eV": -0.67}}, {"form": "in place of Si, 1.4 Å from the plane", "such_places_per_nm2": 1.88, "r²SCAN": {"site_without_the_guest": {"neighbours": "4 Mo at a mean 2.55 Å, 5 Si at a mean 2.69 Å, 1 Ti at a mean 2.65 Å and 4 N at a mean 3.44 Å", "Voronoi_volume_A3": 13.7}, "guest_to_neighbours_A": {"Mo": [2.63, 2.67, 2.72, 2.73], "Si": [2.67, 2.69, 2.77, 2.85, 3.25], "Ti": [2.68], "N": [3.21, 3.22, 3.26, 3.48]}, "guest_Voronoi_volume_A3": 15.7, "largest_move_of_the_host_A": 0.31, "guest_Bader_charge_e": -0.19, "segregation_energy_eV": -0.51}}, {"form": "in place of Si, 3.5 Å from the plane (the tightest site)", "such_places_per_nm2": 1.88, "r²SCAN": {"site_without_the_guest": {"neighbours": "5 Mo at a mean 2.59 Å and 8 Si at a mean 2.81 Å", "Voronoi_volume_A3": 13.2}, "guest_to_neighbours_A": {"Mo": [2.6, 2.64, 2.67, 2.67, 2.71], "Si": [2.7, 2.71, 2.72, 2.72, 2.76, 3.1, 3.18, 3.24, 3.31]}, "guest_Voronoi_volume_A3": 14.4, "largest_move_of_the_host_A": 0.24, "guest_Bader_charge_e": -0.02, "segregation_energy_eV": 0.05}}], "lowest_form": {"segregation_energy_eV": {"r²SCAN": -1.06, "PBEsol": -1.04, "RPBE": -1.02}, "agreement": "The methods agree on the sign. In r²SCAN, PBEsol and RPBE the interface binds the guest. They span 0.04 eV, or 4% of the largest."}, "cohesion": {"method": "The cell is parted between its two materials by 13 Å of vacuum, with a dipole correction, and relaxed. The change in the work of separation is the guest's energy on the faces less that in its lowest form at the interface (Rice and Wang's measure), so a positive one strengthens it and a negative one embrittles it. This is ideal brittle parting, with no plasticity, and it matters only as far as the guest gathers there. r²SCAN relaxed 3 of the potential's forms on the faces. The two materials stay joined at the cell's second interface.", "lab_check": "This sort missed its lab check, of the sign of a guest's effect on adhesion. With the guest in the lowest form that counted on either face, r²SCAN (in some cases r²SCAN+rVV10) had the right sign in 12 of 13 cases where it lowers a measured adhesion, and in 6 of 11 where it raises one (3 of 11 before we found values on oxides' faces unsound, and stopped counting them). With the guest kept on the wire's face those were 9 of 13 and 9 of 11. Most of the measurements are loose, and a bare face can be far more reactive than a real one.", "with_the_guest_on_the_face_of_the_wire": {"form": "in place of Si, 1.4 Å beyond the outermost plane of the face of MoSi2", "r²SCAN": {"site_without_the_guest": {"neighbours": "4 Si at a mean 2.61 Å and 4 Mo at a mean 2.61 Å"}, "guest_off_that_site_A": 1.37, "guest_to_neighbours_A": {"Si": [2.81, 3.03, 3.05], "Mo": [2.94, 2.95, 3.07]}, "largest_move_of_the_host_A": 0.07, "guest_Bader_charge_e": -0.18, "change_in_work_function_eV": 0.21, "segregation_energy_eV": -2.62}, "change_in_work_of_separation_eV_per_guest": {"r²SCAN": -1.56, "PBEsol": -1.29, "RPBE": -1.51}, "at_this_coverage": {"r²SCAN": {"J_m2": -0.24, "percent_of_the_clean_work": -19.9}}, "agreement": "The methods agree on the sign. In r²SCAN, PBEsol and RPBE it lowers the work of separation of the interface. They span 0.27 eV, or 17% of the largest."}, "with_the_guest_on_the_face_of_the_other_material": {"form": "2.0 Å beyond the outermost plane of the face of TiN, with one Si site left empty on the other face", "r²SCAN": {"site_without_the_guest": {"neighbours": "4 Si at a mean 2.61 Å and 4 Mo at a mean 2.61 Å"}, "guest_to_neighbours_A": {"N": [2.14]}, "largest_move_of_the_host_A": 0.11, "guest_Bader_charge_e": -0.27, "change_in_work_function_eV": 0.59, "segregation_energy_eV": -0.95}, "change_in_work_of_separation_eV_per_guest": {"r²SCAN": 0.11, "PBEsol": 0.74, "RPBE": 0.26}, "at_this_coverage": {"r²SCAN": {"J_m2": 0.02, "percent_of_the_clean_work": 1.4}}, "agreement": "The methods agree on the sign. In r²SCAN, PBEsol and RPBE it raises the work of this parting, which isn't the easiest. They span 0.63 eV, or 85% of the largest."}}, "structure": {"about": "The lowest form at the interface, relaxed in r²SCAN, in Å, from the guest outwards. The interface is normal to z.", "cell": [[9.035, 0.0, 0.0], [-2.291, 11.755, 0.0], [0.0, 0.0, 22.87]], "atoms": "Sb 0.00 0.00 0.00; Mo 0.01 -2.65 -0.38; Si -2.38 -1.24 -0.25; Mo -2.30 1.38 -0.42; Ti 0.57 0.91 2.50; Mo 2.31 1.45 -0.23; Si 2.39 -1.33 -0.21; Si -0.02 2.75 -0.33; N -1.09 -0.63 2.52; Mo -1.13 -0.63 -2.52; Si 1.18 0.72 -2.49; Ti 0.39 -2.00 2.39; N 1.93 -0.62 2.47; Si 1.13 -1.93 -2.49; Si -1.12 1.98 -2.54; N -0.87 2.35 2.43; Ti -2.52 0.75 2.33; N 2.11 2.24 2.34; Ti -2.62 -2.13 2.25; Si -1.11 -3.22 -2.53; Mo 3.40 -0.62 -2.50; Si -3.39 0.69 -2.52; Mo 1.15 3.33 -2.51; Ti 3.55 0.83 2.45; Ti 0.75 3.80 2.21; Si 2.22 -3.86 -0.30; Si 4.49 0.06 -0.19; N -1.24 -3.59 2.42; Si -2.22 -3.91 -0.31; Si -2.25 3.91 -0.40; Si 2.23 4.02 -0.24; N 0.51 0.87 4.51; Ti 3.35 -2.06 2.43; N 1.81 -3.52 2.41; Si -3.40 -1.95 -2.48; Si 3.39 2.00 -2.50; Ti -1.09 -0.63 4.49; Si 0.01 0.03 -4.76; N -4.05 -0.61 2.45; N 0.34 -2.10 4.46; Ti -2.45 3.66 2.25; Ti 1.94 -0.63 4.53; Ti -0.93 2.35 4.48; N -3.95 2.29 2.41; Si 0.00 -5.16 -0.40; N -2.49 0.87 4.45; Si -4.46 2.63 -0.32; Mo 4.53 -2.67 -0.23; Mo -0.06 5.30 -0.20; Si 3.42 -3.23 -2.50; Mo 1.17 -4.57 -2.54; Si -1.10 4.63 -2.54; Ti 0.32 -4.91 2.23; Mo -3.39 3.34 -2.56; Si -2.23 -1.27 -4.76; Mo 0.03 -2.58 -4.77; Si 2.29 -1.27 -4.76; Mo -2.24 1.35 -4.77; Mo 2.28 1.35 -4.76; Si 0.03 2.66 -4.78; Ti 2.13 2.36 4.52; Ti 3.61 3.72 2.07; N -2.66 -2.11 4.45; N 3.53 0.85 4.47; N -0.64 5.30 2.19; Ti -1.24 -3.59 4.45; N 0.70 3.80 4.44; N 3.36 -2.09 4.47; Ti 1.75 -3.60 4.47; Ti -4.06 -0.62 4.51; Mo -3.37 -4.57 -2.50; N 2.29 5.26 2.43; Ti -2.91 -5.04 2.22; Si 3.41 4.61 -2.50; N -2.32 3.81 4.43; Ti 3.27 -4.96 2.07; N 4.78 -3.47 2.32; Ti -3.89 2.35 4.46; Si -1.12 -5.86 -2.54; Si -4.51 0.03 -4.77; Si -2.24 -3.90 -4.78; Si 2.28 -3.89 -4.79; Si -2.26 3.95 -4.80; Si 2.26 3.95 -4.79; Ti 0.47 0.84 6.61; N 0.16 -5.05 4.43; N -1.08 -0.62 6.63; N -3.80 5.21 2.19; Mo -4.45 5.23 -0.22; Ti -0.71 5.25 4.41; N 3.70 3.80 4.43; N 1.93 -0.62 6.63; Ti 0.32 -2.09 6.60; Si 4.60 -5.26 -0.24; Si 0.04 -5.18 -4.79; Mo 4.54 -2.59 -4.76; Si -4.49 2.65 -4.79; Mo 0.02 5.26 -4.78; Ti -2.48 0.84 6.61; N -0.91 2.34 6.65; Mo -1.10 -0.62 -7.00; Si 1.17 0.70 -7.02; Si 3.40 -5.84 -2.50; Ti 2.29 5.27 4.40; N -2.85 -5.04 4.43; N 2.10 2.33 6.62; Si 1.15 -1.93 -7.02; Si -1.11 1.99 -7.04; N 3.19 -5.03 4.43; Ti -2.63 -2.08 6.63; Ti 4.79 -3.56 4.49; Ti 3.53 0.86 6.57; N -1.26 -3.59 6.64; Ti 3.36 -2.10 6.56; Ti 0.70 3.81 6.62; N 1.76 -3.57 6.62; N -4.08 -0.63 6.62; Ti -3.73 5.26 4.40; Si -3.35 0.69 -7.03; Si -1.09 -3.23 -7.04; Mo 3.42 -0.62 -7.02; Mo 1.15 3.31 -7.04; Ti -2.33 3.82 6.62; Si -3.37 -1.94 -7.02; N -3.92 2.33 6.62; Si 3.40 1.99 -7.04; Ti 0.16 -5.06 6.63; Si 4.56 -5.19 -4.79; Mo -4.52 5.26 -4.78; Mo 1.18 -4.55 -7.03; Si 3.43 -3.23 -7.04; Mo -3.37 3.31 -7.04; Si -1.10 4.62 -7.04; Ti 3.71 3.83 6.61; N -0.72 5.25 6.65; N 0.48 0.84 8.65; N 2.29 5.26 6.61; Ti -2.85 -5.05 6.61; N 0.33 -2.09 8.61; N 4.78 -3.57 6.60; Ti 3.16 -5.07 6.61; Ti 1.94 -0.61 8.69; N -2.50 0.84 8.61; Mo -3.35 -4.55 -7.04; Ti -1.09 -0.62 8.96; Si 3.41 4.61 -7.04; Ti -0.95 2.36 8.76; Si -1.10 -5.85 -7.04; Ti 2.14 2.30 8.68; Si 0.05 0.03 -9.24; N -3.73 5.26 6.65; N -2.65 -2.08 8.65; N 3.53 0.83 8.64; N 3.34 -2.07 8.64; Ti -1.22 -3.61 8.76; Ti 1.82 -3.48 8.74; Si -2.24 -1.27 -9.24; Mo 0.04 -2.61 -9.25; Mo -2.23 1.37 -9.25; N 0.71 3.74 8.84; Ti -4.11 -0.64 8.69; Si 2.30 -1.27 -9.29; Mo 2.30 1.37 -9.28; Si 0.06 2.66 -9.34; Si 3.43 -5.84 -7.04; Ti -3.99 2.24 8.74; N -2.41 3.76 8.83; N 3.64 3.76 8.61; N 0.23 -5.00 8.83; Si -4.49 0.03 -9.29; Si -2.24 3.93 -9.29; Si 2.28 -3.87 -9.33; Si -2.24 -3.90 -9.33; Si 2.27 3.95 -9.34; Ti -0.57 5.36 8.90; N 3.22 -5.01 8.61; Ti 4.72 -3.54 8.68; N -2.88 -4.99 8.84; Si 0.06 -5.17 -9.29; Mo 4.55 -2.61 -9.28; Si -4.47 2.63 -9.33; Mo 0.03 5.27 -9.31; Ti 2.29 5.26 9.09; Ti -3.89 5.15 8.90; Mo -1.09 -0.62 -11.30; Si 1.20 0.68 11.31; Si 1.16 -1.89 11.32; Si -1.06 1.87 11.37; Mo -4.51 5.24 -9.31; Si 4.58 -5.19 -9.34; Mo 1.13 3.34 11.23; Si -3.33 0.65 11.32; Si -1.11 -3.11 11.37; Mo 3.43 -0.62 -11.40; Si 3.42 1.95 11.26; Si -3.37 -1.92 11.31; Si 3.45 -3.19 11.26; Mo -3.28 3.29 11.31; Mo 1.10 -4.54 11.31; Si -1.11 4.63 -11.43; Mo -3.30 -4.58 11.23; Si 3.50 4.51 11.30; Si -1.06 -5.87 -11.43; Si 3.36 -5.75 11.30"}, "run_times": ["relaxations with the learned potential PET-MAD, which propose the guest's sites, 3 runs (81 to 204 atoms): 55 to 449 s each on 16 vCPUs (AMD EPYC).", "r²SCAN relaxation, 12 runs (81 to 204 atoms): 67 to 1,727 s each on 8 vCPUs (AMD EPYC, Intel Xeon).", "r²SCAN single point, with a search for lower electronic states, in the DFT code, 4 runs (81 atoms): 229 to 360 s each on 8 vCPUs (AMD EPYC).", "PBEsol stresses of the perfect crystal, for its lattice, in the DFT code (3 atoms): 20 s on 16 vCPUs (AMD EPYC).", "PBEsol single point, with a search for lower electronic states, in the DFT code, 4 runs (81 atoms): 78 to 279 s each on 8 vCPUs (AMD EPYC).", "RPBE stresses of the perfect crystal, for its lattice, in the DFT code (3 atoms): 19 s on 16 vCPUs (AMD EPYC).", "RPBE single point, with a search for lower electronic states, in the DFT code, 4 runs (81 atoms): 99 to 208 s each on 8 vCPUs (AMD EPYC).", "r²SCAN single point, with a search for lower electronic states, in the DFT code, 8 runs (204 atoms): 825 to 3,014 s each on 16 vCPUs (AMD EPYC, Intel Xeon).", "PBEsol single point, with a search for lower electronic states, in the DFT code (204 atoms): 839 s on 16 vCPUs (Intel Xeon).", "PBEsol single point, with a search for lower electronic states, in the DFT code, 2 runs (204 atoms): 29 to 38 s each on one H200.", "RPBE single point, with a search for lower electronic states, in the DFT code (204 atoms): 492 s on 16 vCPUs (AMD EPYC).", "RPBE single point, with a search for lower electronic states, in the DFT code, 2 runs (204 atoms): 25 to 37 s each on one H200.", "r²SCAN relaxation (204 atoms): 15 s on one H200.", "r²SCAN relaxation, 5 runs (204 to 432 atoms): 15 to 23 s each on one H100.", "r²SCAN single point, with a search for lower electronic states, in the DFT code (204 atoms): 80 s on one H200.", "r²SCAN single point, with a search for lower electronic states, in the DFT code, 4 runs (204 to 432 atoms): 45 to 84 s each on one H100.", "PBEsol single point, with a search for lower electronic states, in the DFT code, 4 runs (204 to 432 atoms): 20 to 45 s each on one H100.", "RPBE single point, with a search for lower electronic states, in the DFT code, 4 runs (204 to 432 atoms): 22 to 43 s each on one H100.", "rev-vdW-DF2 stresses of the perfect crystal, for its lattice, in the DFT code (3 atoms): 36 s on 16 vCPUs (Intel Xeon).", "rev-vdW-DF2 single point, with a search for lower electronic states, in the DFT code, 2 runs (81 atoms): 112 to 117 s each on 8 vCPUs (AMD EPYC).", "rev-vdW-DF2 single point, with a search for lower electronic states, in the DFT code, 2 runs (432 atoms): 22 to 34 s each on one H100."]}